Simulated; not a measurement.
{"formula": "Li2Te", "space_group": "Fm-3m", "property": "Seebeck coefficient against doping and temperature", "of": {"carriers": "electrons"}, "method": {"name": "Boltzmann equation at a constant relaxation time, on r²SCAN's bands with spin–orbit coupling", "program": "The DFT code and BoltzTraP2 26.3.1", "known_error": "In our only tests with gaps over 1 eV in r²SCAN, on three oxides and TiCoSb, whose gaps reach 2.2 eV, it fell short of all 14 measured coefficients, typically by a third."}, "notes": ["BoltzTraP2 interpolated the bands from 93 k-points that symmetry leaves distinct, and misses further points near the edges by about 1 meV.", "Each mass is that of one parabolic band with as many electrons and the same conductivity or Seebeck coefficient.", "While one sign of carrier conducts, the coefficient depends on how the relaxation time changes with energy, and not on its length. The second set of values has scattering in proportion to the density of states, which in doped crystals missed measurements by more, nearly always falling short, and sometimes had the wrong sign.", "The highest power factor is sought among the dopings of 10¹⁷ to 10²¹ per cm³ that give the coefficient the carriers' own sign, and leave the Fermi level within 0.5 eV of the gap.", "Doping only moves the Fermi level in the static crystal's bands, which is crude at 10²¹ per cm³. Phonon drag and polarons are left out, and whether the crystal can be so doped or so heated isn't calculated.", "The remaining notes are on the crystal's structure and ground state.", "The gap in r²SCAN is typically 20 to 30% too narrow, by our tests.", "With spin–orbit coupling a gap in r²SCAN is usually too narrow, so it needn't be nearer the real one than the gap without."], "caution": "The crystal's structure or ground state is in some doubt; see the notes after the results.", "values": {"net_doping_per_cm3": [1e+18, 1e+19, 1e+20, 1e+21], "seebeck_coefficient_microvolt_per_K": {"300 K": [-460, -266, -100, -24], "600 K": [-550, -353, -168, -48], "900 K": [-603, -406, -215, -71]}, "seebeck_coefficient_with_scattering_by_density_of_states_microvolt_per_K": {"300 K": [-411, -220, -70, -12], "600 K": [-502, -306, -128, -25], "900 K": [-554, -357, -170, -39]}, "conductivity_over_relaxation_time_1e18_per_ohm_m_s": {"300 K": [0.078, 0.78, 7.7, 68], "600 K": [0.076, 0.76, 7.5, 67], "900 K": [0.074, 0.74, 7.3, 67]}, "fermi_level_above_the_conduction_band_bottom_eV": {"300 K": [-0.07, -0.01, 0.09, 0.44], "600 K": [-0.2, -0.08, 0.07, 0.43], "900 K": [-0.35, -0.17, 0.03, 0.42]}, "conductivity_mass_in_electron_masses": {"300 K": [0.36, 0.36, 0.37, 0.42], "600 K": [0.37, 0.37, 0.38, 0.42], "900 K": [0.38, 0.38, 0.38, 0.42]}, "seebeck_mass_in_electron_masses": {"300 K": [0.77, 0.77, 0.78, 0.8], "600 K": [0.78, 0.78, 0.78, 0.81], "900 K": [0.78, 0.78, 0.79, 0.81]}, "highest_power_factor_over_relaxation_time_1e10_W_per_m_K2_s": {"300 K": 7.9, "600 K": 22, "900 K": 40}, "doping_at_that_power_factor_per_cm3": {"300 K": 6e+19, "600 K": 2e+20, "900 K": 3e+20}, "seebeck_coefficient_at_that_power_factor_microvolt_per_K": {"300 K": -130, "600 K": -132, "900 K": -135}, "gap_of_these_bands_eV": 2.68}, "structure": {"cell": {"a": 6.512}, "sites": [["Li", "8c", 0.25, 0.25, 0.25], ["Te", "4a", 0, 0, 0]], "relaxed_in": "r²SCAN", "starting_structure": "a measured one from the Crystallography Open Database"}, "ground_state": {"method": "r²SCAN", "program": "dft", "energy_above_hull_meV_per_atom": 0, "magnetic_order": "none"}, "notes_on_the_results": {"notes": ["The bands have a gap of 2.68 eV, against a gap of 2.94 eV without spin–orbit coupling.", "Within 0.3 eV of their bottom, the conduction bands have minima at X (3 valleys). Valleys with a barrier of under 15 meV between them count as one.", "The remaining notes are on the crystal's structure and ground state.", "Learned potentials relaxed some other structures of this formula and put them higher, and DFT didn't calculate them, so one may still be lower."]}, "run_times": {"this_property": ["r²SCAN+SOC single point with band energies, 3 runs (3 atoms, 5×5×5 k-mesh): from 6 s (bands at 29 k-points) to 10 s (bands at 67 k-points) on 4 vCPUs (AMD EPYC), summing to 22 s.", "BoltzTraP2, band interpolation and Boltzmann transport (3 atoms, 4 bands, 93 irreducible k-points): 5 s on 4 vCPUs (AMD EPYC).", "BoltzTraP2, band interpolation and search for valleys (3 atoms, 4 bands, 93 irreducible k-points): 3 s on 4 vCPUs (AMD EPYC).", "Together these used 2.0 vCPU-minutes."]}}